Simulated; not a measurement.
{"formula": "La4RuSb", "space_group": "P2_1/m", "property": "relaxed structure and formation energy", "method": {"name": "r²SCAN", "program": "dft", "known_error": "On alloys and other crystals with few anions or none in our tests, it missed measured formation enthalpies by 0.05 eV per atom and volumes by 1.5% on average. Its competing phases and elements may have used any of our builds. Put on one zero, their energies agreed within 0.13 meV per atom in nine of ten, but about one magnetic run in fifty ended in another state."}, "notes": ["The values with spin–orbit coupling rest on a further run, with no atom moved and the spins started along c. All the others leave it out.", "The hull is built from a list of measured and predicted phases of these elements, in the same method. Most of those were relaxed by a learned potential and then loosely by DFT, which in a few left the potential's cell as it was.", "In our tests the cohesive energies of 22 transition metals missed by 0.4 eV per atom on average, and a compound carries its elements' errors in proportion.", "The states at the Fermi level are averaged over about 0.1 eV.", "A label such as La1 counts that element's sites, in the structure's order.", "The formation energy is relative to double hcp La, hcp Ru and rhombohedral Sb.", "Our list of phases has no other structure of this formula, so none was compared."], "caution": "Some of these results are doubtful; see the notes after them.", "structure": {"cell": {"a": 6.474, "b": 6.997, "c": 8.53, "beta": 94.4}, "sites": [["La", "2e", 0.0786, 0.25, 0.0882], ["La", "2e", 0.8382, 0.25, 0.6043], ["La", "4f", 0.4081, 0.502, 0.7874], ["Ru", "2e", 0.683, 0.25, 0.915], ["Sb", "2e", 0.2967, 0.25, 0.4529]], "relaxed_in": "r²SCAN", "before_relaxation": {"source": "a calculated one from the Alexandria database", "space_group": "P2_1/m", "cell": {"a": 6.427, "b": 6.979, "c": 8.502, "beta": 93.8}, "sites": [["La", "2e", 0.0918, 0.25, 0.088], ["La", "2e", 0.8376, 0.25, 0.6086], ["La", "4f", 0.4006, 0.5045, 0.7865], ["Ru", "2e", 0.6906, 0.25, 0.9199], ["Sb", "2e", 0.2986, 0.25, 0.4545]]}}, "values": {"formation_energy_eV_per_atom": -0.643, "energy_above_hull_meV_per_atom": 83, "cohesive_energy_eV_per_atom": 4.74, "band_gap_eV": 0.0, "states_at_fermi_level_per_eV_per_atom": 0.78, "unenhanced_sommerfeld_coefficient_mJ_per_K2_per_mol_of_atoms": 1.83, "density_g_per_cm3": 6.71, "volume_Å3_per_atom": 32.11, "magnetic_order": "ferromagnetic", "kind_of_order_is_decided_in_this_method": false, "net_moment_μB_per_formula_unit": 0.49, "formation_energy_with_spin_orbit_eV_per_atom": -0.643, "band_gap_with_spin_orbit_eV": 0.0, "states_at_fermi_level_with_spin_orbit_per_eV_per_atom": 0.79, "dimensions_of_bonding": 3, "is_polar": false, "nearest_neighbours_Å": {"La–Ru": 2.68, "La–Sb": 3.32}, "neighbours": {"La1": "1 Ru at 2.86 Å, 1 Sb at 3.32 Å (Ru–La–Sb 142°) and 8 La at 3.82 to 3.91 Å [2 more Ru at 3.82 Å]", "La2": "1 Ru at 2.91 Å, 4 Sb (1 at 3.33, 2 at 3.63 and 1 at 3.64 Å) and 4 La (2 at 3.74 and 2 at 3.99 Å)", "La3": "2 Ru at 2.68 and 3.17 Å, 2 Sb at 3.38 and 3.39 Å and 8 La at 3.47 to 3.99 Å", "Ru": "6 La at 2.68 to 3.17 Å [distorted trigonal prism]", "Sb": "9 La at 3.32 to 3.64 Å"}, "lowest_mixture_of_other_formulas": [{"formula": "La5RuSb2", "space_group": "Pbam", "share_of_atoms": 0.667, "formation_energy_eV_per_atom": -0.953, "structure_is_from": "Alexandria"}, {"formula": "La4Ru", "space_group": "I4_1/amd", "share_of_atoms": 0.208, "formation_energy_eV_per_atom": -0.244, "structure_is_from": "Alexandria"}, {"formula": "La2Ru", "space_group": "Pnma", "share_of_atoms": 0.125, "formation_energy_eV_per_atom": -0.319, "structure_is_from": "OQMD"}], "energy_above_that_mixture_meV_per_atom": 83}, "notes_on_the_results": {"notes": ["DFT reaches this structure both by itself and after a learned potential has taken the relaxation's first steps. No distortion of lower symmetry was looked for, except any that an order of spins or orbitals brings, so the crystal may be unstable against one.", "The magnetic order is undecided, since a rougher run with opposed spins, which are slight within the atomic spheres, ended near or below parallel spins and wasn't followed up. DFT often gives a metal weak moments that the real one lacks, so this one's may not be real."]}, "run_times": {"relaxation_and_ground_state": ["The learned potential PET-MAD, first guess at the structure, which DFT may not use (12 atoms): 10 s on 4 vCPUs (AMD EPYC).", "r²SCAN single point, 3 runs (12 atoms): from 23 s (90 k-points, light settings) to 94 s (36 k-points, spin-polarised) on 4 vCPUs (Intel Xeon), summing to 3.5 min.", "r²SCAN single point, 10 runs: from 10 s (12 atoms, 240 k-points) to 1.9 min (12 atoms, 240 k-points, spin-polarised) on 16 vCPUs, summing to 6.9 min.", "r²SCAN relaxation, 4 runs (12 atoms): from 29 s (40 k-points, spin-polarised, 7 steps) to 3.9 min (120 k-points, spin-polarised, 9 steps) on 16 vCPUs, summing to 6.8 min.", "r²SCAN single point with band energies (12 atoms, 240 k-points, bands at 198 k-points, spin-polarised): 59 s on 16 vCPUs (AMD EPYC).", "r²SCAN single point with density of states (12 atoms, 54 k-points, 432-point k-mesh for the density of states, spin-polarised): 21 s on 16 vCPUs (AMD EPYC).", "r²SCAN+SOC single point with density of states (12 atoms, 54 k-points, 432-point k-mesh for the density of states): 2.0 min on 16 vCPUs (AMD EPYC).", "Together these used 4.8 vCPU-hours."]}}